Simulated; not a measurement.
{"formula": "EuIrGe3", "space_group": "I4mm", "property": "relaxed structure and ground state", "method": {"name": "r²SCAN", "program": "VASP 6.6.1", "in_general": "The crystal is relaxed with density functional theory in VASP, a plane-wave PAW code, using r²SCAN, a meta-GGA functional, with spin. DFT starts from a learned potential's guess (PET-MAD or PET-OMat) where that lies near the starting structure, and from the starting structure too where the guess goes far. A few collinear magnetic orders are tried wherever a moment survives, and the relaxation keeps the starting symmetry unless such an order lowers it. All this is at 0 K, for perfectly ordered crystals, without zero-point energy, spin–orbit coupling, a Hubbard U or long-range dispersion forces. VASP gives the energies, forces and stresses, and our own optimiser moves the atoms and the cell, with the stress corrected for the finite cutoff.", "caveats": ["r²SCAN puts Eu's filled 4f levels too high, which narrows the gap of a compound of divalent Eu or closes it, and its volume can be 5% too small. It also binds trivalent Eu too weakly, by about 0.6 eV for each Eu atom beyond its usual error, in our test against measurement."]}, "notes": ["r²SCAN puts Eu's filled 4f levels too high, which narrows the gap of a compound of divalent Eu or closes it, and its volume can be 5% too small. It also binds trivalent Eu too weakly, by about 0.6 eV for each Eu atom beyond its usual error, in our test against measurement."], "structure": {"cell": {"a": 4.431, "c": 10.037}, "sites": [["Eu", "2a", 0, 0, 0], ["Ir", "2a", 0, 0, 0.3458], ["Ge", "2a", 0, 0, 0.5833], ["Ge", "4b", 0, 0.5, 0.2418]], "relaxed_in": "r²SCAN", "starting_structure": "a calculated one from the Materials Project", "before_relaxation": {"space_group": "I4mm", "cell": {"a": 4.472, "c": 10.135}, "sites": [["Eu", "2a", 0, 0, 0], ["Ir", "2a", 0, 0, 0.3474], ["Ge", "2a", 0, 0, 0.584], ["Ge", "4b", 0, 0.5, 0.2447]]}}, "values": {"volume_Å3_per_atom": 19.7, "density_g_per_cm3": 9.47, "formation_energy_eV_per_atom": -0.646, "cohesive_energy_eV_per_atom": 4.83, "band_gap_eV": 0.0, "magnetic_order": "antiferromagnetic", "net_spin_moment_μB_per_formula_unit": 0.0, "largest_atomic_spin_moment_μB": 6.74}, "notes_on_the_results": {"notes": ["Relaxed EuIrGe₃: space group I4mm, 5 atoms in the primitive cell, 19.70 Å³ per atom, 9.47 g/cm³", "Neighbours: Eu has 12 Ge (4 at 3.24, 4 at 3.29 and 4 at 3.41 Å) and 5 Ir (1 at 3.47 and 4 at 3.49 Å). Ir has 5 Ge (1 at 2.38 and 4 at 2.45 Å) and 5 Eu (1 at 3.47 and 4 at 3.49 Å). Ge1 has 1 Ir at 2.38 Å, 4 Ge at 2.73 Å and 4 Eu at 3.24 Å. Ge2 has 2 Ir at 2.45 Å (130° apart), 2 Ge at 2.73 Å and 4 Eu (2 at 3.29 and 2 at 3.41 Å) [4 more Ge at 3.13 Å].", "Formation energy: −0.646 eV per atom, from distorted bcc Eu (space group Cmme, antiferromagnetic in r²SCAN), fcc Ir (space group Fm-3m) and Ge (space group Fd-3m).", "Magnetism: antiferromagnetic, with no net moment. Spins are opposed in half of the Eu–Eu pairs at 4.43 Å and in half at 5.92 Å. The spins form alternating (101) layers, 4.1 Å apart. The moments within atomic spheres, whose radii are about 0.4 of each atom's shortest bond and so grow with it, are Eu ±6.74 μB.", "This is the lowest state found from four collinear starts. On the structure relaxed from parallel spins, rougher runs with fewer k-points give the states these energies in meV per Eu, by the share of Eu–Eu pairs that are opposed: this order (half at 4.42 Å and half at 5.93 Å), −12.3; all at 4.42 Å and half at 5.93 Å, −7.2; none at 4.42 Å and all at 5.93 Å, −4.8; parallel, 0. With each relaxed and with the full k-points, this state lies 9.8 meV per Eu below parallel spins.", "Band gap (r²SCAN): none, so it is a metal. The density of states at the Fermi level, averaged over about 0.1 eV, is 0.47 per eV per atom."]}, "run_times": {"this_calculation": ["VASP, r²SCAN single point, 6 runs (spin-polarised): from 1.8 min (5 atoms, 75 k-points, light settings) to 13 min (10 atoms, 128 k-points, light settings) on 4 vCPUs (AMD EPYC), summing to 43 min.", "VASP, r²SCAN single point, 3 runs (10 atoms, spin-polarised): from 5.3 min (128 k-points, light settings) to 22 min (256 k-points) on 16 vCPUs, summing to 34 min.", "The learned potential PET-OMat, finite-difference Hessian to precondition DFT's relaxation, 3 runs: from 8 s (5 atoms) to 14 s (10 atoms) on 4 vCPUs (AMD EPYC), summing to 34 s.", "VASP, r²SCAN relaxation, 2 runs (5 atoms, spin-polarised, 3 steps): 4.1 min (200 k-points) and 5.0 min (512 k-points) on 16 vCPUs (AMD EPYC).", "VASP, r²SCAN relaxation (10 atoms, 256 k-points, spin-polarised, 3 steps): 27 min on 32 vCPUs (AMD EPYC).", "VASP, r²SCAN single point with band energies (10 atoms, 256 k-points, bands at 164 k-points, spin-polarised): 23 min on 32 vCPUs (AMD EPYC).", "Together these used 41 vCPU-hours."]}}